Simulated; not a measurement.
{"formula": "KLi2BO3", "space_group": "Pnma", "property": "surface energy and band edges", "of": {"face": "(0 1 1)", "termination": "K, with Li at 1.00 Å and O at 1.83 Å beneath it as cut"}, "method": {"name": "r²SCAN on a slab, with HSE06 for the band edges that are marked so", "program": "dft", "known_error": "In our tests on ten faces, ionisation energies were on average 0.4 eV off in HSE06 and 0.8 in r²SCAN, and up to 1.1 and 1.7 too low (MgO), and seven faces' affinities 0.3 and 0.4 eV off on average, and up to 0.9 and 1.2; the surface energy is untested."}, "notes": ["The cut isn't flat, but goes round some atoms.", "The cut breaks 33.4 K–O (2.74 to 3.39 Å) and 11.1 Li–O (1.97 to 2.04 Å) bonds per nm², for the two new faces together.", "The slab is bare and stoichiometric. A learned potential (PET-OMat) chose its cut and starting positions, from which r²SCAN relaxed it, with its middle held. A reconstruction may have been missed.", "The remaining notes are on the crystal's structure and ground state.", "The gap in r²SCAN is typically 20 to 30% too narrow, by our tests."], "caution": "Some of these results are doubtful; see the notes after them.", "values": {"surface_energy_J_per_m2": 0.49, "ionisation_energy_eV": 2.82, "electron_affinity_eV": -2.09, "ionisation_energy_hse06_eV": 3.63, "electron_affinity_hse06_eV": -2.34, "tensile_surface_stress_averaged_over_directions_N_per_m": -0.1, "outer_atoms_move_out_from_slab_middle_A": {"K": -0.85}}, "structure": {"cell": {"a": 7.924, "b": 6.382, "c": 6.433}, "sites": [["K", "4c", 0.0061, 0.25, 0.1042], ["Li", "8d", 0.1402, 0.0398, 0.5344], ["B", "4c", 0.3454, 0.25, 0.8292], ["O", "4c", 0.4621, 0.25, 0.9924], ["O", "8d", 0.2111, 0.5597, 0.2571]], "relaxed_in": "r²SCAN", "starting_structure": "a measured one from the Crystallography Open Database", "slab": {"atoms": 140, "thickness_A": 22.7, "surface_cell": {"a": 7.92, "b": 9.06, "gamma": 90.0}}}, "ground_state": {"method": "r²SCAN", "program": "dft", "energy_above_hull_meV_per_atom": 0, "magnetic_order": "none"}, "notes_on_the_results": {"notes": ["Relaxing moves K atoms by up to 1.3 Å, so the values are of a face that has rearranged, and may no longer end as it was cut.", "The slab's lowest empty level lies 2.2 eV below the crystal's conduction band. It isn't counted as a state of the face, since it is bound by under 0.7 eV, if at all, and so probably spreads into the vacuum.", "Another cut of this face gives 0.51 J/m²."]}, "run_times": {"this_property": ["The learned potential PET-OMat, first guess at the structure, which DFT may not use (28 atoms): 21 s on 4 vCPUs (AMD EPYC).", "The learned potential PET-OMat, screening and relaxations of candidate slabs, 4 runs: from 3.2 min (at most 128 atoms, 1 face) to 18 min (at most 128 atoms, 12 faces) on 16 vCPUs (AMD EPYC), summing to 31 min.", "r²SCAN relaxation in a fixed cell, 10 runs (cell with vacuum): from 18 s (84 atoms, 9 k-points, 4 steps) to 61 s (140 atoms, 6 k-points, 6 steps) on 16 vCPUs (AMD EPYC), summing to 5.0 min.", "r²SCAN single point, 12 runs (cell with vacuum): from 16 s (84 atoms, 4 k-points) to 60 s (84 atoms, 16 k-points) on 16 vCPUs (AMD EPYC), summing to 5.4 min.", "r²SCAN single point, 6 runs: from 11 s (28 atoms, 54 k-points) to 30 s (56 atoms, 4 k-points, cell with vacuum) on 4 vCPUs (AMD EPYC), summing to 2.2 min.", "r²SCAN single point with band energies, 5 runs (cell with vacuum): from 39 s (84 atoms, 16 k-points, bands at 16 k-points) to 79 s (140 atoms, 9 k-points, bands at 14 k-points) on 16 vCPUs (AMD EPYC), summing to 4.5 min.", "r²SCAN single point with band energies, 2 runs (28 atoms, bands at 1 k-point): 9 s (3×3×3 k-mesh) and 10 s (24 k-points) on 4 vCPUs (AMD EPYC).", "HSE06 single point, 6 runs: from 13 s (28 atoms, 3×3×3 k-mesh) to 73 s (84 atoms, 4 k-points, cell with vacuum) on 16 vCPUs (AMD EPYC), summing to 3.9 min.", "Together these used 13 vCPU-hours.", "These runs were for 5 cuts of its faces together."]}}